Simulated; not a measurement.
{"step": "SiH3Cl* → SiH3* + Cl*", "covered_by": "Br*, 8 in the cell, or 6.4 a nm²", "face": "tetragonal WSi₂(112)", "about": "Part of a network of reactions for the thermal atomic layer deposition of WSi2 on itself. The slab was cut from the crystal at rev-vdW-DF2's lattice (a = 3.226, c = 7.858 Å), and is 8.4 Å thick, with its lowest 57% of atoms held and Si outermost. In rev-vdW-DF2 it had the lowest surface energy of 19 endings of 9 low-index faces that aren't polar, each in its smallest cell, at chemical potentials midway between those of the film's equilibria with its two neighbouring solids. In rev-vdW-DF2's tests of this slab with Cl, CO and an adatom, a finer k-mesh than the energies' moved an energy of adsorption by up to 0.005 eV (0.3%), a wider cell (where the site was the same) by 0.04 eV (2.4%), and more held layers by 0.09 eV (5.5%), where the percentages are of those energies' mean size. Its outer atoms shift off their symmetric places, in patterns that lie within 0.02 eV a cell of one another. The film is taken to be this form of the crystal, though it may grow in another, or be amorphous.", "method": "Plane-wave PAW DFT in our DFT code. rev-vdW-DF2 made the structures and vibrations, from starts that learned potentials proposed, and r²SCAN+rVV10, optB88-vdW and RPBE are single points on those structures. optB88-vdW is close kin to rev-vdW-DF2, so their agreement shows little. RPBE has no dispersion, so it binds large fragments too weakly, to the slab and to each other. A star marks what is adsorbed. Energies are electronic, with no zero-point energy unless they say so. PET-MAD ran with D3 dispersion. The slab is W24Si60, with its lowest 48 atoms held, in a cell of 1.24 nm² by 25 Å, with a dipole correction. Its k-mesh is 2×2 shifted for structures and 3×3 for energies, which are extrapolated from a Gaussian smearing of 0.2 eV. Each energy had a search for lower electronic states. rev-vdW-DF2's also tested for a magnet, and the other methods have spin only where it found one. In a bond or a structure the slab's atoms are marked (s) and the layer's (l), and z is from the slab's highest atom under the layer alone. Atoms count as bonded within 1.22 times the sum of their covalent radii plus 0.1 Å, and hollows of different stacking aren't told apart. Wavenumbers are with the slab held still, so by the reduced mass the stretch of a bond to one of its atoms is too low, by up to about half where that atom is much the lighter. The layer is held still too, so the stretch of a heavy atom's bond to one of its light atoms can be several times too low. The layer's copies are spectators, and whatever the equation names is added to them. Every structure has that same count, which stay whole on the slab but are arranged anew, and its energy is taken against the layer alone, as its own search arranged it, which needn't be the lowest way. What is added can squeeze the spectators into the rest of a small cell, which can cost more than on a wide face at this coverage. Only a metal atom that is added, bare or in a complex, may bond to spectators, and not if one of its ligands is their like. Any other bond to one counts as another species, and so as another step. Whether such a layer would form, or last at a process's temperature, isn't tested here. Each reactant and product is at its lowest found, in a cell of its own with the whole layer. But SiH3Cl* was sought by landing the free molecule, so a lower form may lie behind a barrier. A path may pass through such a form, and the values still count from the given one.", "the_layer_alone_in_rev-vdW-DF2": {"copies_by_their_bonds": {"Br to 1 Si": 6, "Br to 1 Si and 1 W": 2}, "it_rebuilds_the_face": "It moves atoms of the slab by up to about 0.9 Å."}, "search": "The learned potential PET-MAD began 18 scans and 40 guesses with the bonds half made, tried tops in 112 further arrangements of the spectators, and refined the lowest. DFT tried 2 of its lowest paths, and a lower one may exist. Moves between sites, of the spectators too, are taken to be faster than the step.", "known_errors": ["Against 15 barriers of small molecules on Ru, Rh, Ir and NiAl, derived from measurements (three are those of functionals that match molecular beams, one of them RPBE), the mean absolute error was 0.41 eV (46% of the mean size) in rev-vdW-DF2, 0.50 (55%) in r²SCAN+rVV10, 0.35 (39%) in optB88-vdW and 0.16 (18%) in RPBE. On average rev-vdW-DF2 put the 7 from the gas 0.56 eV (77%) too low, the 5 splittings on the surface 0.29 eV (31%) too low and the 3 recombinations 0.28 eV (22%) too high. In rev-vdW-DF2, 29 differences between them of over 0.2 eV (0.87 on average) were 58% off, and 86% had the right sign. So rev-vdW-DF2 missed our pass mark (0.2 eV and 25%, with differences under 50% off and 85% right in sign). RPBE met it. Trends between faces are barely tested. No measured case had a halogen, a precursor or a large ligand, or was on Mo or a silicide.", "That check is of clean faces. Among spectators only two values were checked, water's binding among O on Ru and CO's barrier to burning among O on Rh (with 0.44 of a layer, against the measured 0.5), and the mean absolute error was 0.18 eV (20% of the mean size) in rev-vdW-DF2, 0.33 (37%) in r²SCAN+rVV10, 0.18 (21%) in optB88-vdW and 0.27 (30%) in RPBE. These are too few for a pass.", "A lower arrangement may exist. A fragment that is no step's reactant has seldom had such a start.", "Of 161 random states and tops on covered faces, a search twice as long from another seed found one lower by over 0.1 eV for 29 (18%), by 1.12 eV at most, and only a higher one for 25. It found one for 1 of the 2 that had none.", "In 14 random cases with no spin in the narrower cells, VASP's r²SCAN+rVV10 gave the saddles' heights over their two ends within 0.008 eV of this program's on average (1.0% of their mean size), and 0.04 eV at worst."], "outcome": "The top is a saddle that was converged on DFT's forces, with a negative curvature along its mode. DFT relaxations from its two sides gave the structures before and after it. Those could stop at 0.05 eV/Å, so either may be a shelf and no true minimum.", "top_above_the_reactants_eV": {"covered": {"rev-vdW-DF2": 1.71, "r²SCAN+rVV10": 1.82, "optB88-vdW": 1.81, "RPBE": 2.61, "range": "0.90 eV, 45% of their mean size (0.11 eV without RPBE)"}, "clean": {"rev-vdW-DF2": 0.27, "r²SCAN+rVV10": 0.32, "optB88-vdW": 0.34, "RPBE": 0.45}}, "top_above_the_free_molecule_eV": {"covered": {"rev-vdW-DF2": 1.37, "r²SCAN+rVV10": 1.44, "optB88-vdW": 1.36, "RPBE": 2.91, "range": "1.55 eV, 88% of their mean size (0.08 eV without RPBE)", "signs": "agree"}, "clean": {"rev-vdW-DF2": -0.07, "r²SCAN+rVV10": -0.03, "optB88-vdW": -0.06, "RPBE": 0.6}}, "top_above_the_products_eV": {"covered": {"rev-vdW-DF2": 2.0, "r²SCAN+rVV10": 2.21, "optB88-vdW": 2.04, "RPBE": 2.02, "range": "0.21 eV, 10% of their mean size (0.21 eV without RPBE)"}, "clean": {"rev-vdW-DF2": 1.54, "r²SCAN+rVV10": 1.74, "optB88-vdW": 1.6, "RPBE": 1.76}}, "reaction_energy_eV": {"covered": {"rev-vdW-DF2": -0.29, "r²SCAN+rVV10": -0.39, "optB88-vdW": -0.23, "RPBE": 0.59, "range": "0.98 eV, 261% of their mean size (0.16 eV without RPBE)", "signs": "differ, but only by RPBE's"}, "clean": {"rev-vdW-DF2": -1.28, "r²SCAN+rVV10": -1.43, "optB88-vdW": -1.26, "RPBE": -1.3}}, "rise_of_the_top_from_the_clean_face_eV": {"rev-vdW-DF2": 1.44, "r²SCAN+rVV10": 1.47, "optB88-vdW": 1.42, "RPBE": 2.32, "range": "0.90 eV, 54% of their mean size (0.05 eV without RPBE)", "signs": "agree"}, "rates": {"about": "By transition-state theory, at kT/h over the highest in free energy of the top and the two sides, with no tunnelling, diffusion or count of equivalent paths. Where two fragments meet, a constant is per site, and is to be multiplied by both coverages. The adsorbate's atoms vibrate harmonically on a rigid slab, with imaginary modes and those under 50 cm⁻¹ raised to that, which understates the entropy of what is loosely bound. They leave out the layer's own vibrations and the entropy of its arrangements.", "°C": [200, 300, 400], "forward": {"rev-vdW-DF2_zero_point_change_to_the_top_eV": -0.04, "rev-vdW-DF2_prefactor_over_the_top_at_300_°C_per_s": "3.5e+11", "log10_rate_constant_per_s": {"rev-vdW-DF2": [-6.3, -3.2, -1.0], "r²SCAN+rVV10": [-7.5, -4.1, -1.8], "optB88-vdW": [-7.4, -4.1, -1.7], "RPBE": [-15.8, -11.1, -7.7], "range": [9.5, 7.9, 6.7], "range_without_RPBE": [1.2, 0.9, 0.8]}}, "backward": {"rev-vdW-DF2_zero_point_change_to_the_top_eV": -0.02, "rev-vdW-DF2_prefactor_over_the_top_at_300_°C_per_s": "1.5e+13", "log10_rate_constant_per_s": {"rev-vdW-DF2": [-8.0, -4.2, -1.6], "r²SCAN+rVV10": [-10.2, -6.1, -3.2], "optB88-vdW": [-8.4, -4.6, -1.9], "RPBE": [-8.1, -4.4, -1.7], "range": [2.2, 1.9, 1.6], "range_without_RPBE": [2.2, 1.9, 1.6]}}, "from_the_gas": {"about": "Of an ideal gas that is trapped at every collision, and then either leaves or takes this step, on 15 sites a nm². It assumes a free way to where the path begins, which may be a ready hole in the layer, so the real chance may be orders of magnitude lower.", "collisions_per_site_and_s_at_10_Pa": [9900.0, 9000.0, 8300.0], "log10_chance_per_collision_if_the_way_in_is_free": {"rev-vdW-DF2": [-18.9, -16.2, -14.3], "r²SCAN+rVV10": [-19.7, -16.8, -14.8], "optB88-vdW": [-18.9, -16.2, -14.3], "RPBE": [-35.4, -29.8, -25.9], "range": [16.5, 13.6, 11.6], "range_without_RPBE": [0.8, 0.6, 0.5]}}}, "in_rev-vdW-DF2": {"apart": {"SiH3Cl*": "it lies clear of the slab", "Cl*": "Cl to 1 Si", "SiH3*": "Si to 3 Si and 1 W; H to 1 Si"}, "along_the_path": {"before": {"eV_against_the_top_on_the_structures_mesh": -0.92, "parting_Si1–Cl5_Å": 2.16, "bonded": "Cl to 1 Si"}, "top": {"eV_against_the_top_on_the_structures_mesh": 0.0, "parting_Si1–Cl5_Å": 2.65, "bonded": "Si to 1 Si; Cl to 1 Si"}, "after": {"eV_against_the_top_on_the_structures_mesh": -0.32, "parting_Si1–Cl5_Å": 3.17, "bonded": "Si to 1 Si; Cl to 1 Si"}}, "at_the_top": {"bonds_to_the_slab_Å": {"Si1–Si(s)": [2.57], "Cl5–Si(s)": [2.2]}, "own_bonds_Å": {"Si1–H2": 1.51, "Si1–H3": 1.49, "Si1–H4": 1.49, "Si1–Cl5": 2.65}, "bader_charge_e": -0.44, "bader_charges_e": {"Si1": 2.14, "H2": -0.63, "H3": -0.64, "H4": -0.63, "Cl5": -0.67}, "work_function_eV": {"the_layer_alone": 5.37, "with_it": 5.05}, "wavenumbers_cm-1": "58i 93 100 126 206 273 291 535 576 786 836 934 1994 2169 2195", "to_the_nearest_spectators_Å": ["H4–Br(l) 2.98", "Cl5–Br(l) 3.25", "H3–Br(l) 3.25"], "structure_Å": "Si1 0.00 0.00 1.86; H2 1.21 -0.26 1.00; H3 -0.56 -1.19 2.57; H4 0.36 1.08 2.81; Cl5 -2.33 1.24 2.04; Si(s) -1.65 0.70 0.01; Br(l) 1.34 3.83 2.18; Br(l) -5.51 0.56 2.19; Br(l) -3.42 -2.72 2.45"}}, "notes": ["The two faces' tops are bound in unlike ways, so their difference includes a change of path.", "In RPBE the reactant lies above the free molecule at this structure, so barriers and rates from that state mean little there."], "doubts": ["Some of these results are doubtful; see the notes after them."], "notes_on_the_results": {"doubts": ["SiH3Cl*, with the layer, moves an atom of the slab by about 0.97 Å, so it doesn't simply lie on the face as that was cut.", "Cl*, with the layer, moves an atom of the slab by about 1.51 Å, so it doesn't simply lie on the face as that was cut.", "SiH3*, with the layer, moves an atom of the slab by about 1.2 Å, so it doesn't simply lie on the face as that was cut.", "In rev-vdW-DF2 2 of 3 starts of SiH3* on the clean face didn't stay as they were. The lowest of those became SiH2* + H*, 0.44 eV below the given state, which may be short-lived.", "The top, with the layer, moves an atom of the slab by about 1.27 Å, so it doesn't simply lie on the face as that was cut."]}, "run_times": ["a search for a fragment's layers with the learned potential PET-MAD (100 atoms): 1,198 s on 16 vCPUs (AMD EPYC).", "anneals by molecular dynamics, and relaxations with a learned potential, and not DFT (92 atoms): 98 s on one shared H100.", "relaxations with a learned potential, and not DFT (92 atoms): 2 s on one shared H100.", "rev-vdW-DF2 relaxation of a slab in our DFT code, 5 runs (92 atoms): 66 to 103 s each on 16 vCPUs (AMD EPYC, Intel Xeon).", "rev-vdW-DF2 single point on a slab in our DFT code, with a search for lower electronic states, 3 runs (92 to 97 atoms): 27 to 353 s each on 16 vCPUs (AMD EPYC, Intel Xeon).", "a search for a fragment's poses with the learned potential PET-MAD (89 atoms): 133 s on 16 vCPUs (AMD EPYC).", "a search for a step's saddles with the learned potential PET-MAD, 2 runs (89 to 97 atoms): 1,237 to 2,929 s each on 16 vCPUs (AMD EPYC).", "a search for a fragment's poses among spectators with the learned potential PET-MAD (97 atoms): 604 s on 16 vCPUs (Intel Xeon).", "rev-vdW-DF2 search for a saddle and its ends in our DFT code, with the learned potential PET-MAD choosing the steps (97 atoms): 809 s on 16 vCPUs (Intel Xeon).", "r²SCAN+rVV10 single point on a slab in our DFT code, with a search for lower electronic states, 2 runs (92 to 97 atoms): 114 to 150 s each on 16 vCPUs (AMD EPYC).", "optB88-vdW single point on a slab in our DFT code, with a search for lower electronic states, 2 runs (92 to 97 atoms): 45 to 86 s each on 16 vCPUs (AMD EPYC, Intel Xeon).", "RPBE single point on a slab in our DFT code, with a search for lower electronic states, 2 runs (92 to 97 atoms): 43 to 48 s each on 16 vCPUs (AMD EPYC, Intel Xeon).", "rev-vdW-DF2 force constants of an adsorbate by finite differences in our DFT code (97 atoms): 950 s on 16 vCPUs (Intel Xeon)."]}